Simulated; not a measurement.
{"series": "Sc(acac)3* (acac is acetylacetonate, C5H7O2), on the clean faces of conductors", "what_changes": "the face", "about": "These values are gathered from the members' own records, and the series may have further members that aren't given here. A pair of members is compared in the methods that have both. The methods disagree on it if two put it in opposite orders, each by more than any stated margin, and it's otherwise too close to tell if one is within that margin. Signs are counted likewise. A percentage is null where the mean size is within the margin. Agreement between methods doesn't show that they're right.", "quantities": [{"quantity": "the energy of Sc(acac)3(g) → Sc(acac)3*, in eV", "methods_and_checks": ["Plane-wave PAW DFT. rev-vdW-DF2 made the structures and vibrations, from starts that learned potentials proposed, and r²SCAN+rVV10, optB88-vdW and RPBE are single points on those structures. optB88-vdW is close kin to rev-vdW-DF2, so their agreement shows little, and RPBE has no dispersion, so it binds large fragments too weakly. A star marks what is adsorbed. Each fragment is alone in its cell on a clean face, where a film that grows is crowded and rough. Energies are electronic, with no zero-point energy unless they say so. Against 9 binding energies of H, O and small molecules on Ru, Rh and Ir, derived from measurements, the mean absolute error was 0.33 eV (29% of the mean size) in rev-vdW-DF2, 0.49 (43%) in r²SCAN+rVV10, 0.33 (29%) in optB88-vdW and 0.29 (25%) in RPBE. In rev-vdW-DF2, all of them were too strong. RPBE's error is mostly that of NH₃ and two alkanes, which it binds too weakly or not at all. In rev-vdW-DF2, 7 differences between them of over 0.2 eV (0.61 on average) were 25% off, and 100% had the right sign. So rev-vdW-DF2 missed our pass mark (0.2 eV and 25%, with differences under 50% off and 85% right in sign). Trends between faces are barely tested. No measured case had a halogen, a precursor or a large ligand, or was on Mo or a compound. In all 26 whole reactions that were checked against tabulated enthalpies (of metal halides, carbonyls and RuO₄), all four methods put the way from the gaseous precursor to the film too far uphill, by a mean 1.6 to 1.9 eV a molecule (47% to 57% of the mean size). Their spread doesn't show this error, and how it's shared among the steps is unknown."], "members": [{"member": "Al₃Sc(111)", "rev-vdW-DF2": -2.92, "r²SCAN+rVV10": -3.1, "optB88-vdW": -3.14, "RPBE": 0.71}, {"member": "ScSi(010)", "rev-vdW-DF2": -5.42, "r²SCAN+rVV10": -5.61, "optB88-vdW": -5.84, "RPBE": -2.2}], "agreement": {"margin": 0.05, "all methods but RPBE": {"on_each_member's_sign": {"agree": 2, "disagree": 0}, "on_each_pair's_order": {"agree": 1, "disagree": 0}}, "all methods": {"on_each_member's_sign": {"agree": 1, "disagree": 1}, "on_each_pair's_order": {"agree": 1, "disagree": 0}}, "r²SCAN+rVV10 against rev-vdW-DF2": {"on_each_member's_sign": {"agree": 2, "disagree": 0}, "on_each_pair's_order": {"agree": 1, "disagree": 0}, "mean_difference": -0.185, "mean_absolute_difference_as_percent_of_the_mean_size": 4.4, "mean_absolute_difference_in_changes_between_members_as_percent_of_their_mean_size": 0.4}, "optB88-vdW against rev-vdW-DF2": {"on_each_member's_sign": {"agree": 2, "disagree": 0}, "on_each_pair's_order": {"agree": 1, "disagree": 0}, "mean_difference": -0.32, "mean_absolute_difference_as_percent_of_the_mean_size": 7.7, "mean_absolute_difference_in_changes_between_members_as_percent_of_their_mean_size": 8.0}, "RPBE against rev-vdW-DF2": {"on_each_member's_sign": {"agree": 1, "disagree": 1}, "on_each_pair's_order": {"agree": 1, "disagree": 0}, "mean_difference": 3.42, "mean_absolute_difference_as_percent_of_the_mean_size": 82.1, "mean_absolute_difference_in_changes_between_members_as_percent_of_their_mean_size": 16.4}}}]}